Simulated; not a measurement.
{"formula": "CaCoGa2", "space_group": "Cmcm", "property": "magnetic ordering temperature, exchange couplings and magnons", "method": {"name": "r²SCAN linear response, with a classical Monte Carlo", "program": "The DFT code and UppASD 6.0.2"}, "notes": ["The spins are turned slightly, with all the electrons free to relax, and the energy is mapped on E = −Σ J e·e over pairs of unit vectors, so a positive J favours parallel spins.", "The model leaves out anisotropy, which can hold a collinear order against a small gain.", "The Curie–Weiss temperature is much rougher than an ordering temperature, and can have the wrong sign where couplings compete.", "A coupling's neighbours are the number of such pairs that an atom of its first site has, on average.", "The remaining notes are on the crystal's structure and ground state.", "r²SCAN puts the magnetic metals Cr, Fe and Co too low in energy beside many of their compounds, so one that has been made can seem unstable, most of all where that element is among its competing phases."], "caution": "Some of these results are doubtful; see the notes after them.", "structure": {"cell": {"a": 4.014, "b": 10.526, "c": 6.86}, "sites": [["Ca", "4c", 0, 0.0551, 0.25], ["Co", "4c", 0, 0.7828, 0.25], ["Ga", "8f", 0, 0.3313, 0.059]], "relaxed_in": "r²SCAN", "starting_structure": "a calculated one from the Alexandria database"}, "values": {"neel_temperature_K": null, "mean_field_temperature_K": null, "curie_weiss_temperature_K": 14, "model_keeps_the_order": false, "magnon_bandwidth_meV": null, "mean_spins_with_what_they_induce_μB": {"Co": 0.6}, "chief_couplings": [{"pair": "Co–Co", "distance_Å": 4.01, "neighbours": 2, "spins": "parallel", "J_meV": -4.04}, {"pair": "Co–Co", "distance_Å": 4.03, "neighbours": 4, "spins": "opposed", "J_meV": -7.02}, {"pair": "Co–Co", "distance_Å": 5.63, "neighbours": 4, "spins": "parallel", "J_meV": 0.99}, {"pair": "Co–Co", "distance_Å": 5.72, "neighbours": 2, "spins": "opposed", "J_meV": 3.66}, {"pair": "Co–Co", "distance_Å": 6.86, "neighbours": 2, "spins": "opposed", "J_meV": -1.35}, {"pair": "Co–Co", "distance_Å": 6.86, "neighbours": 2, "spins": "parallel", "J_meV": 1.18}, {"pair": "Co–Co", "distance_Å": 7.95, "neighbours": 4, "spins": "parallel", "J_meV": 1.84}, {"pair": "Co–Co", "distance_Å": 7.95, "neighbours": 4, "spins": "opposed", "J_meV": 0.33}, {"pair": "Co–Co", "distance_Å": 10.51, "neighbours": 4, "spins": "opposed", "J_meV": 1.35}]}, "ground_state": {"method": "r²SCAN", "program": "dft", "energy_above_hull_meV_per_atom": 125, "magnetic_order": "antiferromagnetic"}, "notes_on_the_results": {"notes": ["In this calculation it is a metal.", "All of one atom's couplings add up to: Co +22.7 meV. In such a sum each counts as positive where it favours this order. The model fades them out between 12 and 24 Å, and each sum is of the faded ones, though the chief couplings are given whole. In the model, parallel spins lie 9.6 meV per spin above this order, with the structure held.", "Cooled in UppASD, the model ends in a spiral or canted state, 3.6 meV per spin below this order. That gain is 24.2% of the cooled state's energy. In that state the Co–Co pairs at 5.72 Å that are opposed in this order have a mean cosine of +0.58, and the Co–Co pairs at 6.98 Å that are opposed in this order have a mean cosine of +0.58.", "In a classical Monte Carlo (UppASD) the cooled state orders at 63 K, against 116 K in mean field. Since that state isn't the collinear order that was calculated, neither of its temperatures is given as a value. Couplings from small turns may not hold so far from the calculated order, so they suggest only that turning some spins would lower it. Moments this small change their size as they turn, which the model leaves out, so the temperatures may be wrong by a factor of two or more.", "The response is on a k-mesh of 750 points, with a smearing of 0.1 eV.", "A metal's distant couplings converge slowly. In our test on 142 metals of up to 16 atoms, by the force theorem, a k-mesh 1.5 times as fine, with the couplings faded out by 36 Å, changed the mean-field temperature by a median 1%. It changed those stiffnesses and magnon speeds that we would give as values by a median 3%, and one in ten by over 14%, and it reversed the order's stability against small turns in 9 of the metals.", "The remaining notes are on the crystal's structure and ground state.", "DFT often gives a metal weak moments that the real one lacks, so this one's may not be real."]}, "run_times": {"this_property": ["r²SCAN single point (8 atoms, 120 k-points, spin-polarised, light settings): 15 s on 4 vCPUs (AMD EPYC).", "r²SCAN single point with exchange couplings (8 atoms, 750 k-points, spin-polarised): 11 min on 16 vCPUs (Intel Xeon).", "UppASD, classical Heisenberg Monte Carlo temperature scan with the model's ground state (2 spins and 804 couplings per cell, supercells of some thousands of spins): 16 min on 2 vCPUs (AMD EPYC).", "Together these used 3.5 vCPU-hours."]}}